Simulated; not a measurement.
{"formula": "SiC", "space_group": "P6_3mc", "property": "point defect", "of": {"defect": "interstitial Ni"}, "method": {"name": "r²SCAN supercell at one k-point, searched from several starting structures in PBEsol, corrected for its size, and set against HSE06's band edges, with the energies of the states that are stable or nearly so from a larger supercell of 184 atoms", "program": "VASP 6.6.1, with our DFT code for the band edges and the permittivity, and pydefect 0.10.1 for the correction", "known_error": "Twenty-nine levels of Ti to Cu, nearly all in tetrahedral semiconductors, were 0.2 eV from measured ones on average, but both in gaps of over 3.5 eV were 0.8 too high; formation energies were 0.5 eV off for Schottky and Frenkel pairs, nearly all in halides, and a like calculation of neutral oxygen vacancies was 0.8 eV off; those tests had no larger supercell."}, "notes": ["Charges from +4 to 0 were calculated, in a supercell of 96 atoms whose images lie 10.1 Å apart. There, at one mean-value k-point, away from Γ, VASP relaxed 39 defect structures with PBEsol, and then, with r²SCAN, the best at each charge that the defect held. A relaxation stops, often at its first step in the second functional, once it is predicted to gain under 4 meV more in the first or 8 meV in the second, and that gain is counted. One that runs out of steps may have up to 50 meV left. The size correction (after Kumagai and Oba) uses a static permittivity of 9.8 to 10.4 by axis.", "The remaining notes are on the crystal's structure and ground state.", "A crystal with this formula and space group has been made, but this one began from another, predicted structure, and needn't have the same arrangement of atoms.", "The gap in r²SCAN is typically 20 to 30% too narrow, by our tests."], "caution": "Some of these results are doubtful; see the notes after them.", "values": {"host_band_gap_eV": 3.14, "stable_charges": [2, 1, 0], "further_charges_may_be_stable": true, "transition_levels": [{"charges": "+2/+1", "above_valence_band_eV": 0.3, "below_conduction_band_eV": 2.84}, {"charges": "+1/0", "above_valence_band_eV": 0.7, "below_conduction_band_eV": 2.44}], "formation_energy_with_fermi_level_at_valence_band_top_eV": {"+2": 3.29, "+1": 3.59, "0": 4.29}, "formation_energy_with_fermi_level_in_mid_gap_eV": 4.29, "growth_for_these_energies": {"favours_the_defect": "most", "chemical_potentials_from_elements_at_0_K_eV": {"Ni": -0.49}, "in_equilibrium_with": ["elemental C", "solid Ni₂Si from the Materials Project"]}, "unpaired_electrons": {"+2": 2, "+1": 1, "0": 0}, "capture_of_a_carrier": {"charge_before": 1, "captures": "electron", "zero_phonon_line_eV": 2.44, "relaxation_energy_eV": 0.29, "mean_phonon_energy_meV": 93, "huang_rhys_factor": 3.1, "classical_barrier_to_nonradiative_capture_eV": 4.06, "emission_peak_if_radiative_eV": 2.16, "emission_width_at_300_K_eV": 0.39}}, "structure": {"cell": {"a": 3.078, "c": 10.076}, "sites": [["Si", "2a", 0, 0, 0], ["Si", "2b", "1/3", "2/3", 0.2501], ["C", "2a", 0, 0, 0.1874], ["C", "2b", "1/3", "2/3", 0.4381]], "relaxed_in": "r²SCAN", "starting_structure": "a calculated one from the Alexandria database"}, "ground_state": {"method": "r²SCAN", "program": "our DFT code", "energy_above_hull_meV_per_atom": 0, "magnetic_order": "none"}, "notes_on_the_results": {"notes": ["Aligned by the mean electrostatic potential, HSE06's valence-band top lies 0.49 eV below r²SCAN's, and its conduction-band bottom 0.04 eV above r²SCAN's, whose gap is 2.61 eV with the supercell's settings. Unless it is said below, a deep level stays put while those edges move, so its depth changes by that edge's shift.", "With r²SCAN, VASP also relaxed the states that are stable or nearly so in a larger supercell, of 184 atoms whose images lie 13.0 Å apart, and corrected them likewise. That changed their energies by −0.06 eV at +2, +0.03 eV at +1 and −0.01 eV at 0. The results include those changes, while the structures, the relaxation that follows a capture and any other state's energy are the first cell's. Counting from the valence-band top, the first cell alone gave (+2/+1) at 0.21 eV; (+1/0) at 0.73 eV.", "At a charge of +2, with two unpaired electrons and 66% of the atoms' spin on one Ni, it has 6 C at 2.08 to 2.29 Å and 3 Si at 2.15 Å. At a charge of +1, with one unpaired electron and 53% of the atoms' spin on one Ni, it has 4 C at 1.94 to 2.02 Å and 6 Si at 2.24 to 2.34 Å. At a charge of 0, it has 4 C at 1.98 Å and 6 Si at 2.26 Å.", "From its element at 0 K, whatever else that would form, it costs 0.49 eV less.", "At a charge of +1 the defect can capture an electron from the conduction-band bottom, which frees 2.44 eV. The atoms then move, by 0.8 amu^½ Å in mass-weighted distance, and give 0.29 eV to phonons, so the emission peaks at 2.16 eV. Of that relaxation, 0.10 eV is the correction for the cell's size, mostly for the ions' polarisation beyond it. The motion and its forces are only those within the cell. By the forces that set off that motion, the phonons' mean energy is 93 meV, and so the Huang–Rhys factor is 3.1. That makes the band 0.38 eV wide at half its height in the cold, and 0.39 eV at 300 K. The two states' parabolas cross 4.1 eV up, which is the classical barrier to capture without light. Any error in HSE06's gap passes into these energies. Stiff modes rule the phonons' mean energy, so the Huang–Rhys factor is a lower bound. This isn't the light of a transition within Ni's own d or f shells, which wasn't calculated. In our tests in GaN, this method's emission peaks were 0.15 to 0.9 eV too low.", "Where Ni has a partly filled d or f shell, its levels are less sure, since r²SCAN misplaces such a shell. No run was made at a negative charge, since the search stops where PBEsol shows no level of the defect's own for more electrons, so such a state isn't ruled out. That near the valence-band top, and at so high a charge, (+2/+1) may not lie in the gap at all, given the error of the correction for the cell's size.", "These numbers aren't settled, and are only for information. With the Fermi level at the valence-band top, the formation energy came out at 5.75 eV at a charge of +4.", "The level (+2/+1) lies inside r²SCAN's own valence band, and would leave the gap if it moved with that edge to HSE06's. Only its likeliest places were calculated, so a lower one may have been missed. Only the nearest neighbours are listed, so longer bonds may be left out. HSE06 often makes so wide a gap too narrow, by a few tenths of an eV or, in the widest, by over 2 eV, so levels may lie further from one edge or both than is given, and one just inside the true gap may be missed. The edges' error also passes into the formation energies of charged states, and of those with a shallow or localised carrier.", "The functionals r²SCAN, HSE06 and DD-RSH-CAM agree that this defect can turn positive (a donor level), and that it is stable at a charge of +2, +1 and 0. A level counts here however deep it is, and needn't dope the crystal. Further charges may be stable in each. Of the levels that can be compared, (+2/+1) differs most: r²SCAN, HSE06 and DD-RSH-CAM put it 10%, 13% and 41% of the way up their gaps, and differ by 31% of the gap. These results aren't independent: each hybrid starts from r²SCAN's structures and spins and tries no other charge, and r²SCAN takes HSE06's band edges.", "Across a series of dopants between the atoms in this crystal, r²SCAN, HSE06 and DD-RSH-CAM mostly agree on the trend of the levels that all three give as values. Among 19 dopants, 210 pairs of those levels have the same charges and lie at least 5% of the gap apart in some functional, and all three put 181 of these pairs in the same order. That leaves out any level that one of them doesn't settle, on which they may agree less. On whether a dopant can turn positive, negative, both or neither anywhere in the gap, they agree for 19 of the 19 whose stable charges all three give."]}, "run_times": {"this_property": ["Our DFT code, r²SCAN single point (8 atoms, 192 k-points): 10 s on 4 vCPUs (Intel Xeon).", "Our DFT code, HSE06 single point with band energies (8 atoms, 192 k-points, bands at 2 k-points): 10 s on 16 vCPUs (Intel Xeon).", "Our DFT code, r²SCAN single point with band energies (8 atoms, 300 k-points, bands at 4 k-points): 7 s on 4 vCPUs (Intel Xeon).", "Our DFT code, r²SCAN DFPT Γ-point phonons, permittivity and Born charges with their ground state (8 atoms, 192 k-points, further k-points of its own for the field's response): 13 s on 16 vCPUs (Intel Xeon).", "pydefect, finite-size charge corrections, 40 runs: 2 to 3 s each on 4 vCPUs, summing to 82 s.", "Its runs, timed or not, include those on the perfect crystal, and any on an element, but not those behind its hull of competing phases."]}}